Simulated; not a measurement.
{"formula": "VMo5", "space_group": "Cmmm", "property": "optical response and colour of a metal", "method": {"name": "r²SCAN", "program": "dft", "known_error": "In our tests on 21 metals, its reflectance near 633 nm missed the measured one by 4 percentage points in the median, but by 19 to 28 in copper, TiN and AuAl₂, and in an earlier test by 38 in VN."}, "notes": ["The spectrum is that of independent particles, without local fields or spin–orbit coupling. The free electrons' damping isn't calculated, but taken as 0.1 eV. The transitions between bands are smeared by 0.1 eV, and their lifetimes, which would smooth peaks and dips, are left out.", "A reflectance is a flat surface's at normal incidence, and the colour is that of its mirror reflection in daylight. They and ε are means over polarisations. The film is free-standing and has that mean ε, and the sunlight is AM1.5G. The sphere is far smaller than the wavelength, and a value for a range is a mean over photon energy. The dip is the lowest clear local minimum from 390 to 750 nm, and its place is only rough.", "The lowest plasmon is taken as the first energy at which ε₁ rises through zero with an ε₂ under 2, or under 5 if that zero is sharp. The strongest peak of energy loss can lie far higher. Over 8 eV ε₁ often grazes zero, so the plasmon can be many eV wide, and another zero could have counted. Its energy hasn't been tested against measurement."], "caution": "The crystal's structure or ground state is in some doubt; see the notes after the results.", "structure": {"cell": {"a": 4.419, "b": 13.237, "c": 3.125}, "sites": [["V", "2a", 0, 0, 0], ["Mo", "2c", 0.5, 0, 0.5], ["Mo", "4i", 0, 0.3345, 0], ["Mo", "4j", 0, 0.1651, 0.5]], "relaxed_in": "r²SCAN", "starting_structure": "a calculated one from the Alexandria database"}, "values": {"unscreened_plasma_energy_of_free_electrons_eV": 7.58, "least_unscreened_plasma_energy_over_polarisations_eV": 7.36, "polarisation_of_plasmon_and_onset": "none, as they are those of the mean ε", "lowest_plasmon_eV": 11.15, "interband_onset_eV": null, "reflectance_percent": {"450 nm": 57, "550 nm": 59, "633 nm": 60, "650 nm": 61}, "permittivity_at_633_nm": {"ε1": -1.2, "ε2": 29}, "dip_in_reflectance": {"wavelength_nm": 400, "reflectance_percent": 55}, "interband_ε2": {"0.5 eV": 27, "0.75 eV": 21, "1 eV": 31, "1.25 eV": 35, "1.5 eV": 35, "2 eV": 28, "3 eV": 23, "5 eV": 17}, "plasmonic_quality_−ε1/ε2_at_633_nm": 0.04, "colour_CIELAB": {"L*": 82, "a*": -1, "b*": 2, "C*": 2}, "sunlight_absorbed_by_an_opaque_piece_percent": 34, "daylight_through_a_10_nm_film_percent": 14, "width_of_hyperbolic_range_eV": 0.0, "absorption_of_a_small_sphere_in_water_um2_per_um3": {"400 to 700 nm": 9.6, "700 to 1350 nm": 3.8}, "mean_interband_ε2_from_800_to_2500_nm": 29}, "ground_state": {"method": "r²SCAN", "program": "dft", "energy_above_hull_meV_per_atom": 6, "magnetic_order": "none"}, "notes_on_the_results": {"notes": ["The free electrons' plasma energy is 7.58 eV (7.7 along a, 7.4 along b and 7.6 along c). The mean ε₁ first rises through zero at 2.05 eV, but with an ε₂ of 29 that is too damped to count as a plasmon. The lowest zero that is sharp, or has little loss, is the plasmon at 11.15 eV.", "Up to 8 eV, the mean ε₂ of the transitions between bands has local peaks of 35 at 1.4 eV and 4.8 at 7.8 eV. It is already over 1 at 0.3 eV, the lowest energy that is looked at, so no onset is given. A clear window, in which it stays under 1 just above the plasmon, is looked for only where the plasmon lies under 5 eV.", "The absorption of a small sphere of it in water has no strong, clear peak between 0.5 and 5 eV, but rises to 23 μm² per μm³ by 5 eV. The sphere's plasmon needs ε₁ near −3.5 and a small ε₂.", "From 2.53 eV to 2.85 eV, ε₁ is negative for one polarisation and positive for another, and that is the widest of several such stretches. But to count as hyperbolic it has to be larger in size than ε₂ in both, and no such range is 0.05 eV wide. Within that stretch it comes nearest at 2.72 eV, where ε is 0.92 + 25i along a, −1.3 + 25i along b and −1.2 + 25i along c.", "The remaining notes are on the crystal's structure and ground state.", "The crystal lies 6 meV per atom above another structure of this formula, one from Alexandria in space group Cmmm too but with its atoms arranged differently."]}, "run_times": {"this_property": ["r²SCAN single point with independent-particle optics (6 atoms, 640 k-points, 160-point k-mesh for the optics, 103 bands, k·p interpolation between the k-points): 63 s on 4 vCPUs (AMD EPYC)."]}}